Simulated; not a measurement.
{"formula": "C4H7NO4", "space_group": "P2_1", "property": "Bader charges", "method": {"name": "r²SCAN+rVV10, with Bader's analysis of the density", "program": "our DFT code", "known_error": "In our tests on over 100 crystals, our DFT code's and VASP's mean charges of an element differed by 0.01 e in the median, and by about 0.3 e at most, in perchlorates, where our DFT code's match a calculation with all the electrons."}, "notes": ["Sites are numbered by element in the order of the structure's list, and are given only where an element's atoms differ by 0.05 e or more.", "A Bader charge is not an oxidation state: in a salt it's usually smaller, and in an alloy it also counts how the atoms share the space.", "Our own script averages the atoms' charges, and gives any maximum of the density on a bond between two like atoms of a non-metal or metalloid to those atoms.", "The remaining notes are on the crystal's structure and ground state.", "In a crystal of molecules, the gap in r²SCAN+rVV10 was typically 35 to 45% narrower than by G₀W₀ in our tests."], "structure": {"cell": {"a": 5.058, "b": 6.781, "c": 7.541, "beta": 101.73}, "sites": [["C", "2a", 0.0626, 0, 0.4773], ["C", "2a", 0.1338, 0.038, 0.2922], ["C", "2a", 0.2212, 0.8432, 0.2203], ["C", "2a", 0.3043, 0.8626, 0.0403], ["H", "2a", 0.042, 0.5963, 0.8005], ["H", "2a", 0.0476, 0.7441, 0.201], ["H", "2a", 0.1827, 0.9579, 0.7924], ["H", "2a", 0.3065, 0.3091, 0.3813], ["H", "2a", 0.3884, 0.7771, 0.3154], ["H", "2a", 0.3862, 0.2357, 0.1869], ["H", "2a", 0.467, 0.6246, 0.6189], ["O", "2a", 0.1164, 0.9392, 0.9129], ["O", "2a", 0.1823, 0.477, 0.5189], ["O", "2a", 0.2574, 0.9876, 0.6104], ["O", "2a", 0.4741, 0.308, 0.9824], ["N", "2a", 0.3541, 0.186, 0.3113]], "relaxed_in": "r²SCAN+rVV10", "starting_structure": "a measured one from the Crystallography Open Database"}, "values": {"mean_charges_e": {"C": 0.94, "H": 0.35, "O": -1.26, "N": -1.18}, "charges_of_unlike_sites_e": {"C1": 1.76, "C2": 0.32, "C3": -0.01, "C4": 1.67, "H1": 0.08, "H2": 0.11, "H3": 0.66, "H4": 0.52, "H5": 0.08, "H6": 0.52, "H7": 0.51}, "mean_basin_volumes_Å3": {"C": 6.1, "H": 3.5, "O": 16.4, "N": 12.0}}, "ground_state": {"method": "r²SCAN+rVV10", "program": "our DFT code", "energy_above_hull_meV_per_atom": 109, "magnetic_order": "none"}, "run_times": {"this_property": ["Our DFT code, r²SCAN+rVV10 single point with Bader charges (32 atoms, 144 k-points): 18 s on 16 vCPUs (AMD EPYC)."]}}